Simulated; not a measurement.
{"material": "Ag(111) on YB₆(111) (calcium hexaboride structure)", "family": "metal films on borides", "design": {"metal": "Ag(111)", "substrate": "YB6(111)"}, "interface": "Ag(111) on YB₆(111) (calcium hexaboride structure)", "metal_structure": "fcc", "model": "A clean film on a clean face, at 0 K. It is strained to a common cell with at least six of its atoms to a layer, and never to a smaller one or a multiple of that, even where the two lattices match, so it usually meets the face at many different sites. The work of adhesion is the work to part them, or twice the metal's surface energy if that is less. The contact angle follows from it by the Young–Dupré equation.", "method": "r²SCAN+rVV10 with PAW at 450 eV, in the DFT code. The learned potential PET-MAD searched for the face's reconstruction and the film's placing, and DFT relaxed the lowest that it found, with the ceramic's lower half held and the film's outer layers rigid. There is no dipole correction. Each material's crystal and surface energy, and an insulator's band edges, were calculated once beforehand, and aren't among this design's timed runs.", "check_against_measurements": {"summary": "The work of adhesion was compared with published wetting, mostly read at second hand (Samsonov 1973, Passerone 2006 and 2007, and others). Nearly all is of liquid drops, whose works were divided by 0.78, the median ratio of the liquids' measured tensions to the calculated surface energies. On 18 pairs, changes were 1.21 J/m² off, against 1.36 for predicting none. All 18 were calculated to wet fully, though 13 were measured at over 90°, perhaps on oxidised faces. Each value is then twice the metal's surface energy, whatever the substrate. With one disputed pair, Cu on TiB₂, the method is no better than predicting no change. The height is unchecked. Those pairs are all on TiB₂, ZrB₂ and HfB₂, so the other borides are unchecked, as are films of Sb, Bi and compounds.", "properties": {"work of adhesion": {"bar": "missed, with an error in a change of 1.21 J/m² where at most 0.45 was allowed, and 55% of signs right where 80% were needed", "least_change_taken_as_resolved": "1.3 J/m²"}}}, "known_limit": "The work to part is the strained film's, while the metal's surface energy is the unstrained one. The contact angle, the cap on the work of adhesion and any interface energy therefore mix the two, and may be biased where the strain changes the film's area by over 5%, as it does in this cell. The size of that bias wasn't calculated.", "work_of_adhesion_J_per_m2": 1.37, "work_to_part_J_per_m2": 1.37, "work_to_part_before_sides_relax_J_per_m2": 1.51, "work_to_part_by_PET_MAD_J_per_m2": 0.91, "given_back_as_sides_relax_J_per_m2": {"film": 0.03, "ceramic": 0.11}, "contact_angle_degrees": 84, "metal_surface_energy_J_per_m2": 1.24, "ceramic_surface_energy_mean_of_both_faces_J_per_m2": 1.6, "first_layer_above_highest_ceramic_atom_angstrom": 2.09, "first_layer_to_nearest_ceramic_atom": {"Ag–B": {"least_angstrom": 2.33, "mean_angstrom": 2.62, "film_atoms": 13, "film_atoms_near_the_least": 9, "near_means_within_angstrom": 0.35}, "Ag–Y": {"least_angstrom": 3.05, "mean_angstrom": 3.53, "film_atoms": 13, "film_atoms_near_the_least": 5, "near_means_within_angstrom": 0.35}}, "in_the_top_angstrom_of_a_cell_of_the_bare_face": "6 B and 1 Y", "area_angstrom2": 86.7, "film_principal_strains": [-0.0371, -0.0371], "angle_as_laid_between_film_shortest_in_plane_bond_and_face_shortest_repeat_degrees": 16.1, "k_mesh": [3, 3, 1], "crystals": ["YB₆ is indexed in Pm-3m, with a = 4.084 Å, as DFT relaxed it. It started from the Materials Project's entry mp-2203, which PET-MAD relaxed first."], "structure_relaxed_by_PET_MAD": {"cell_angstrom": [[-0.0, 10.005, 0.0], [-8.664, -5.002, 0.0], [0.0, 0.0, 28.326]], "elements": ["B", "B", "B", "B", "B", "B", "B", "B", "B", "Y", "Y", "Y", "B", "B", "B", "B", "B", "B", "B", "B", "B", "B", "B", "B", "B", "B", "B", "B", "B", "B", "Y", "Y", "Y", "B", "B", "B", "B", "B", "B", "B", "B", "B", "B", "B", "B", "B", "B", "B", "B", "B", "B", "Y", "Y", "Y", "B", "B", "B", "B", "B", "B", "B", "B", "B", "B", "B", "B", "B", "B", "B", "B", "B", "B", "Y", "Y", "Y", "B", "B", "B", "B", "B", "B", "B", "B", "B", "Ag", "Ag", "Ag", "Ag", "Ag", "Ag", "Ag", "Ag", "Ag", "Ag", "Ag", "Ag", "Ag", "Ag", "Ag", "Ag", "Ag", "Ag", "Ag", "Ag", "Ag", "Ag", "Ag", "Ag", "Ag", "Ag", "Ag", "Ag", "Ag", "Ag", "Ag", "Ag", "Ag", "Ag", "Ag", "Ag", "Ag", "Ag", "Ag", "Ag", "Ag", "Ag", "Ag", "Ag", "Ag", "Ag", "Ag", "Ag", "Ag", "Ag", "Ag", "Ag"], "positions_angstrom": [[-2.084, 4.54, 5.501], [-7.86, 4.54, 5.501], [-4.972, -0.463, 5.501], [-6.578, -0.464, 5.502], [-3.69, 4.538, 5.502], [-0.802, 9.541, 5.502], [-8.664, -4.075, 5.5], [-5.776, 0.928, 5.5], [-2.888, 5.93, 5.5], [-2.89, 1.671, 6.113], [-0.002, 6.673, 6.113], [-5.778, -3.331, 6.113], [-0.861, 3.833, 6.274], [-6.637, 3.833, 6.274], [-3.749, -1.17, 6.274], [-7.802, -1.17, 6.275], [-4.914, 3.832, 6.275], [-2.026, 8.835, 6.275], [0.0, 2.34, 6.273], [-5.776, 2.34, 6.273], [-2.888, 7.342, 6.273], [-7.795, -2.17, 7.724], [-4.907, 2.832, 7.724], [-2.019, 7.835, 7.724], [-0.87, 2.833, 7.724], [-6.646, 2.833, 7.724], [-3.758, -2.17, 7.724], [0.0, 4.338, 7.724], [-5.776, 4.338, 7.724], [-2.888, -0.664, 7.724], [-5.776, 0.007, 8.303], [-2.888, 5.01, 8.303], [-8.664, -4.995, 8.303], [-3.758, 2.17, 8.683], [-0.87, 7.172, 8.683], [-6.646, -2.833, 8.683], [-2.018, 2.17, 8.683], [-7.794, 2.17, 8.683], [-4.906, -2.833, 8.683], [-2.888, 0.663, 8.683], [0.0, 5.665, 8.683], [-5.776, 5.665, 8.683], [-2.022, 1.169, 10.092], [-7.777, 1.161, 10.105], [-4.904, 6.176, 10.104], [-3.764, 1.164, 10.106], [-0.866, 6.167, 10.11], [-6.65, -3.839, 10.09], [-2.893, 2.688, 10.096], [0.007, 7.673, 10.09], [-5.781, -2.323, 10.105], [-8.661, -1.546, 10.708], [-5.737, 3.335, 10.696], [-2.886, 8.32, 10.807], [-0.878, 0.49, 11.02], [-6.635, 0.502, 11.077], [-3.754, 5.534, 11.065], [-4.899, 0.496, 11.079], [-2.015, 5.521, 11.073], [-7.806, 5.499, 11.013], [-2.896, 4.02, 11.044], [0.0, 9.0, 11.018], [-5.775, -1.011, 11.084], [-2.035, 4.497, 12.496], [-7.807, 4.506, 12.46], [-4.883, -0.505, 12.531], [-6.643, -0.511, 12.536], [-3.77, 4.52, 12.487], [-0.865, 9.497, 12.458], [-0.011, 0.999, 12.438], [-5.765, 0.994, 12.53], [-2.886, 6.016, 12.521], [-2.797, 1.69, 12.757], [0.114, 6.798, 12.767], [-5.976, 6.648, 12.784], [-0.886, 3.757, 13.377], [-6.632, 3.824, 13.339], [-3.67, -1.155, 13.426], [-7.849, -1.217, 13.414], [-4.98, 3.847, 13.326], [-1.986, 8.81, 13.407], [-8.695, -2.651, 13.316], [-5.802, 2.384, 13.39], [-2.813, 7.37, 13.442], [-3.029, 5.282, 15.529], [-2.284, 2.621, 15.631], [-1.73, -0.067, 15.522], [-1.103, 7.266, 15.518], [-4.946, 3.305, 15.594], [-4.353, 0.646, 15.495], [-3.812, 7.918, 15.58], [-7.024, 1.468, 15.557], [-6.394, -1.28, 15.508], [-5.714, 5.959, 15.714], [-0.345, 4.618, 15.492], [-8.33, -3.204, 15.573], [-7.719, 4.108, 15.506], [-2.598, 6.826, 18.006], [-1.907, 4.14, 18.011], [-1.257, 1.426, 18.026], [-0.594, 8.742, 17.982], [-4.574, 4.876, 18.056], [-3.919, 2.187, 18.021], [-3.26, -0.499, 18.004], [-6.583, 2.976, 18.027], [-5.925, 0.276, 17.964], [-5.266, -2.411, 18.04], [-8.591, 1.059, 17.972], [-7.929, -1.637, 18.015], [-7.272, 5.659, 18.05], [-2.147, 8.358, 20.473], [-1.481, 5.664, 20.473], [-0.814, 2.97, 20.473], [-0.148, 0.277, 20.473], [-4.146, 6.434, 20.473], [-3.48, 3.74, 20.473], [-2.814, 1.046, 20.473], [-6.146, 4.51, 20.473], [-5.48, 1.816, 20.473], [-4.813, -0.878, 20.473], [-8.145, 2.586, 20.473], [-7.479, -0.108, 20.473], [-6.812, -2.801, 20.473], [-3.036, 5.279, 22.826], [-2.369, 2.586, 22.826], [-1.703, -0.108, 22.826], [-1.036, 7.203, 22.826], [-5.035, 3.355, 22.826], [-4.369, 0.662, 22.826], [-3.702, 7.973, 22.826], [-7.034, 1.431, 22.826], [-6.368, -1.262, 22.826], [-5.702, 6.049, 22.826], [-0.37, 4.51, 22.826], [-8.368, -3.186, 22.826], [-7.701, 4.125, 22.826]]}, "structure_relaxed_by_DFT": {"cell_angstrom": [[-0.0, 10.005, 0.0], [-8.664, -5.002, 0.0], [0.0, 0.0, 28.326]], "elements": ["B", "B", "B", "B", "B", "B", "B", "B", "B", "Y", "Y", "Y", "B", "B", "B", "B", "B", "B", "B", "B", "B", "B", "B", "B", "B", "B", "B", "B", "B", "B", "Y", "Y", "Y", "B", "B", "B", "B", "B", "B", "B", "B", "B", "B", "B", "B", "B", "B", "B", "B", "B", "B", "Y", "Y", "Y", "B", "B", "B", "B", "B", "B", "B", "B", "B", "B", "B", "B", "B", "B", "B", "B", "B", "B", "Y", "Y", "Y", "B", "B", "B", "B", "B", "B", "B", "B", "B", "Ag", "Ag", "Ag", "Ag", "Ag", "Ag", "Ag", "Ag", "Ag", "Ag", "Ag", "Ag", "Ag", "Ag", "Ag", "Ag", "Ag", "Ag", "Ag", "Ag", "Ag", "Ag", "Ag", "Ag", "Ag", "Ag", "Ag", "Ag", "Ag", "Ag", "Ag", "Ag", "Ag", "Ag", "Ag", "Ag", "Ag", "Ag", "Ag", "Ag", "Ag", "Ag", "Ag", "Ag", "Ag", "Ag", "Ag", "Ag", "Ag", "Ag", "Ag", "Ag"], "positions_angstrom": [[-2.084, 4.54, 5.501], [-7.86, 4.54, 5.501], [-4.972, -0.463, 5.501], [-6.578, -0.464, 5.502], [-3.69, 4.538, 5.502], [-0.802, 9.541, 5.502], [-8.664, -4.075, 5.5], [-5.776, 0.928, 5.5], [-2.888, 5.93, 5.5], [-2.89, 1.671, 6.113], [-0.002, 6.673, 6.113], [-5.778, -3.331, 6.113], [-0.861, 3.833, 6.274], [-6.637, 3.833, 6.274], [-3.749, -1.17, 6.274], [-7.802, -1.17, 6.275], [-4.914, 3.832, 6.275], [-2.026, 8.835, 6.275], [0.0, 2.34, 6.273], [-5.776, 2.34, 6.273], [-2.888, 7.342, 6.273], [-7.795, -2.17, 7.724], [-4.907, 2.832, 7.724], [-2.019, 7.835, 7.724], [-0.87, 2.833, 7.724], [-6.646, 2.833, 7.724], [-3.758, -2.17, 7.724], [0.0, 4.338, 7.724], [-5.776, 4.338, 7.724], [-2.888, -0.664, 7.724], [-5.776, 0.007, 8.303], [-2.888, 5.01, 8.303], [-8.664, -4.995, 8.303], [-3.758, 2.17, 8.683], [-0.87, 7.172, 8.683], [-6.646, -2.833, 8.683], [-2.018, 2.17, 8.683], [-7.794, 2.17, 8.683], [-4.906, -2.833, 8.683], [-2.888, 0.663, 8.683], [0.0, 5.665, 8.683], [-5.776, 5.665, 8.683], [-2.018, 1.162, 10.101], [-7.78, 1.149, 10.106], [-4.906, 6.17, 10.102], [-3.767, 1.164, 10.108], [-0.867, 6.168, 10.106], [-6.652, -3.841, 10.097], [-2.888, 2.684, 10.098], [0.01, 7.668, 10.1], [-5.778, -2.326, 10.106], [-8.632, -1.679, 10.473], [-5.8, 3.268, 10.488], [-2.88, 8.365, 10.525], [-0.88, 0.478, 11.048], [-6.643, 0.486, 11.087], [-3.752, 5.53, 11.059], [-4.901, 0.494, 11.08], [-2.014, 5.525, 11.068], [-7.797, 5.49, 11.041], [-2.888, 4.02, 11.04], [0.011, 8.986, 11.047], [-5.769, -1.023, 11.091], [-2.026, 4.503, 12.49], [-7.801, 4.49, 12.492], [-4.873, -0.513, 12.526], [-6.631, -0.531, 12.544], [-3.759, 4.508, 12.476], [-0.862, 9.484, 12.484], [-0.006, 0.985, 12.469], [-5.765, 0.976, 12.541], [-2.895, 6.016, 12.518], [-2.891, 1.774, 12.714], [0.029, 6.67, 12.715], [-5.853, 6.583, 12.744], [-0.866, 3.775, 13.375], [-6.603, 3.806, 13.368], [-3.661, -1.164, 13.426], [-7.84, -1.215, 13.446], [-4.965, 3.809, 13.306], [-1.993, 8.777, 13.419], [-8.693, -2.635, 13.314], [-5.777, 2.356, 13.425], [-2.847, 7.355, 13.47], [-3.056, 5.342, 15.565], [-2.327, 2.687, 15.62], [-1.78, -0.007, 15.495], [-1.147, 7.331, 15.48], [-5.006, 3.398, 15.601], [-4.396, 0.726, 15.514], [-3.833, 7.996, 15.606], [-7.056, 1.547, 15.522], [-6.419, -1.209, 15.497], [-5.743, 6.046, 15.744], [-0.368, 4.662, 15.492], [-8.367, -3.123, 15.592], [-7.747, 4.187, 15.515], [-2.616, 6.866, 17.994], [-1.923, 4.177, 17.988], [-1.278, 1.462, 17.992], [-0.62, 8.78, 17.94], [-4.596, 4.917, 18.039], [-3.939, 2.236, 17.996], [-3.283, -0.454, 17.992], [-6.606, 3.013, 18.014], [-5.949, 0.323, 17.932], [-5.284, -2.362, 18.03], [-8.615, 1.103, 17.922], [-7.947, -1.596, 18.007], [-7.294, 5.697, 18.037], [-2.16, 8.382, 20.417], [-1.494, 5.688, 20.417], [-0.827, 2.995, 20.417], [-0.161, 0.301, 20.417], [-4.16, 6.458, 20.417], [-3.493, 3.764, 20.417], [-2.827, 1.071, 20.417], [-6.159, 4.534, 20.417], [-5.493, 1.84, 20.417], [-4.826, -0.853, 20.417], [-8.159, 2.61, 20.417], [-7.492, -0.084, 20.417], [-6.826, -2.777, 20.417], [-3.049, 5.304, 22.77], [-2.382, 2.61, 22.77], [-1.716, -0.084, 22.77], [-1.05, 7.228, 22.77], [-5.048, 3.38, 22.77], [-4.382, 0.686, 22.77], [-3.715, 7.997, 22.77], [-7.048, 1.456, 22.77], [-6.381, -1.238, 22.77], [-5.715, 6.073, 22.77], [-0.383, 4.534, 22.77], [-8.381, -3.162, 22.77], [-7.714, 4.149, 22.77]]}, "run_times": ["search of a film's placings with PET-MAD (136 atoms): 54 s on 16 vCPUs (Intel Xeon).", "r²SCAN+rVV10 relaxation of a slab, 5 runs (52 to 136 atoms): 38 to 393 s each on 16 vCPUs (AMD EPYC)."]}